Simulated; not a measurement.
{"formula": "Cs4CaMn3F12", "space_group": "Im-3m", "property": "refractive index and optical absorption", "method": {"name": "r²SCAN+U by independent particles, moved to HSE06's gap, without excitons, local fields, phonons or spin–orbit coupling", "program": "dft", "known_error": "We have no test on magnets, and in our tests on 54 other crystals with direct gaps over 1.2 eV, it missed the refractive index measured below the gap by 3% on average."}, "notes": ["In a magnet one shift for all transitions is crude, and those within an ion's own shell, which colour many such crystals, are missing.", "The onsets share the error of HSE06's gap. We have no test on such salts of divalent manganese, and in our tests on ten ionic halides without moments, to which it gave 4 to 6 eV, HSE06 was 1.1 to 2.6 eV narrower than the measured band gap.", "The remaining notes are on the crystal's structure and ground state.", "In our tests on five chlorides and bromides, the gap in r²SCAN with a U was up to 1.5 eV too narrow. We have tested no fluoride, whose gap may be several eV too narrow.", "r²SCAN+U can choose the wrong magnetic order, or give one to a crystal that really has none."], "structure": {"cell": {"a": 8.755}, "sites": [["Cs", "8c", 0.25, 0.25, 0.25], ["Ca", "2a", 0, 0, 0], ["Mn", "6b", 0, 0.5, 0.5], ["F", "12d", 0.25, 0, 0.5], ["F", "12e", 0.2582, 0, 0]], "relaxed_in": "r²SCAN+U (U = 1.7 eV on Mn)", "starting_structure": "a calculated one from the Alexandria database"}, "values": {"refractive_index_at_long_wavelengths": 1.56, "electronic_permittivity": 2.43, "refractive_index_at_589_nm": 1.57, "abbe_number": 78, "onset_of_direct_absorption_at_1_per_μm_eV": 6.8, "onset_above_band_gap_eV": 0.8, "onset_of_direct_absorption_at_10_per_μm_eV": 7.64, "direct_absorption_at_589_nm_per_μm": 0, "efficiency_of_an_ideal_solar_cell_0.5_μm_thick_by_direct_absorption_percent": 0.0}, "ground_state": {"method": "r²SCAN+U", "program": "dft", "energy_above_hull_meV_per_atom": 2, "magnetic_order": "antiferromagnetic"}, "notes_on_the_results": {"notes": ["Every transition is moved up by 1.01 eV, which makes the least direct gap 6.14 eV, as in HSE06. The band gap in HSE06 is 6.01 eV, and without phonons nothing is absorbed between the two. The calculated cell, of 40 atoms, is nearly 8 copies of a smaller one, whose bands it folds together, so the least direct gap here may be an indirect gap of that smaller cell.", "The transition across r²SCAN+U's least direct gap is forbidden or nearly so: its Kane energy 2|p|²/m is under 0.01 eV. The first transition at that point whose mean Kane energy is 1 eV or more lies 2.39 eV higher.", "Direct absorption that is under 1 per μm, but can still matter in a thick piece, begins at the least direct gap of 6.14 eV.", "Up to 13 eV, the mean ε₂, smoothed by 0.1 eV, has peaks of 0.73 at 8.0 eV, 1.7 at 9.8 eV and 3.2 at 11.5 eV."]}, "run_times": {"this_property": ["HSE06 single point with band energies (40 atoms, 3×3×3 k-mesh, bands at 3 k-points, spin-polarised): 52 s on 32 vCPUs (Intel Xeon).", "r²SCAN+U single point with independent-particle optics (40 atoms, 54 k-points, 350 bands, k·p interpolation between the k-points, spin-polarised): 69 s on 16 vCPUs (Intel Xeon).", "r²SCAN+U single point with independent-particle optics (40 atoms, 54 k-points, 1 k-point for the optics, 122 empty bands, spin-polarised): 38 s on 16 vCPUs (Intel Xeon).", "Together these used 56 vCPU-minutes."]}}